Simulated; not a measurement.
{"formula": "Sr6N3Cl2F", "space_group": "P-3m1", "property": "band gap", "method": {"name": "HSE06, without phonons or spin–orbit coupling, but for the values that name the coupling", "program": "dft", "known_error": "In our tests on 150 semiconductors to which it gave 1 to 4 eV, HSE06 missed the measured gap by 0.3 eV on average, and was up to about 1 eV too narrow in ionic ones."}, "values": {"band_gap_eV": 2.77, "gap_type": "indirect", "valence_top_at": "M", "conduction_bottom_at": "Γ", "least_direct_gap_eV": 2.92, "least_direct_gap_at": "Γ", "band_gap_with_spin_orbit_eV": 2.76}, "structure": {"cell": {"a": 3.851, "c": 20.164}, "sites": [["Sr", "2c", 0, 0, 0.284], ["Sr", "2d", "1/3", "2/3", 0.0669], ["Sr", "2d", "1/3", "2/3", 0.5822], ["N", "1a", 0, 0, 0], ["N", "2d", "1/3", "2/3", 0.3508], ["Cl", "2d", "1/3", "2/3", 0.8245], ["F", "1b", 0, 0, 0.5]], "relaxed_in": "r²SCAN", "starting_structure": "a calculated one, made by putting other elements into a structure from the Materials Project or the Crystallography Open Database and relaxing it with the learned potential PET-OMat"}, "ground_state": {"method": "r²SCAN", "program": "dft", "energy_above_hull_meV_per_atom": 3, "band_gap_eV": 2.16, "magnetic_order": "none"}, "notes_on_the_results": {"notes": ["The gap with spin–orbit coupling is HSE06's, less the 0.01 eV that the coupling takes from the gap in r²SCAN on this structure."]}, "run_times": {"this_property": ["HSE06 single point with band energies (12 atoms, 36 k-points, bands at 4 k-points): 28 s on 16 vCPUs (Intel Xeon).", "r²SCAN+SOC single point with band energies (12 atoms, 36 k-points, with a search for the band edges over many further k-points): 15 s on 16 vCPUs (Intel Xeon).", "Together these used 11 vCPU-minutes.", "Of these, the runs added for a study of the band edges with spin–orbit coupling (methods run: r²SCAN+SOC) used 4.0 vCPU-minutes.", "A calculation may also rest on runs that weren't added for it."]}}